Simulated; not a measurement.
{"formula": "Sr2InSn", "space_group": "P4/mmm", "property": "optical response and colour of a metal", "method": {"name": "r²SCAN", "program": "dft", "known_error": "In our tests on 21 metals, its reflectance near 633 nm missed the measured one by 4 percentage points in the median, but by 19 to 28 in copper, TiN and AuAl₂, and in an earlier test by 38 in VN."}, "notes": ["The spectrum is that of independent particles, without local fields or spin–orbit coupling. The free electrons' damping isn't calculated, but taken as 0.1 eV. The transitions between bands are smeared by 0.1 eV, and their lifetimes, which would smooth peaks and dips, are left out.", "A reflectance is a flat surface's at normal incidence, and the colour is that of its mirror reflection in daylight. They and ε are means over polarisations. The film is free-standing and has that mean ε, and the sunlight is AM1.5G. The sphere is far smaller than the wavelength, and a value for a range is a mean over photon energy. The dip is the lowest clear local minimum from 390 to 750 nm, and its place is only rough.", "The lowest plasmon is taken as the first energy at which ε₁ rises through zero with an ε₂ under 2, or under 5 if that zero is sharp. The strongest peak of energy loss can lie far higher. Over 8 eV ε₁ often grazes zero, so the plasmon can be many eV wide, and another zero could have counted. Its energy hasn't been tested against measurement."], "structure": {"cell": {"a": 5.722, "c": 4.058}, "sites": [["Sr", "2e", 0, 0.5, 0.5], ["In", "1a", 0, 0, 0], ["Sn", "1c", 0.5, 0.5, 0]], "relaxed_in": "r²SCAN", "starting_structure": "a calculated one from the Alexandria database"}, "values": {"unscreened_plasma_energy_of_free_electrons_eV": 5.06, "least_unscreened_plasma_energy_over_polarisations_eV": 4.71, "polarisation_of_plasmon_and_onset": "along c", "lowest_plasmon_eV": 10.84, "interband_onset_eV": null, "reflectance_percent": {"450 nm": 49, "550 nm": 58, "633 nm": 66, "650 nm": 68}, "permittivity_at_633_nm": {"ε1": -8.4, "ε2": 8.3}, "dip_in_reflectance": {"wavelength_nm": 490, "reflectance_percent": 44}, "interband_ε2": {"0.5 eV": 78, "0.75 eV": 30, "1 eV": 16, "1.25 eV": 15, "1.5 eV": 16, "2 eV": 7.7, "3 eV": 7.7, "5 eV": 3.9}, "plasmonic_quality_−ε1/ε2_at_633_nm": 1.0, "colour_CIELAB": {"L*": 80, "a*": 6, "b*": 9, "C*": 11}, "sunlight_absorbed_by_an_opaque_piece_percent": 33, "daylight_through_a_10_nm_film_percent": 46, "width_of_hyperbolic_range_eV": 0.0, "absorption_of_a_small_sphere_in_water_um2_per_um3": {"400 to 700 nm": 31, "700 to 1350 nm": 5.8}, "mean_interband_ε2_from_800_to_2500_nm": 27}, "ground_state": {"method": "r²SCAN", "program": "dft", "energy_above_hull_meV_per_atom": 115, "magnetic_order": "none"}, "notes_on_the_results": {"notes": ["The free electrons' plasma energy is 5.06 eV (4.7 across c and 5.7 along c). The plasmon is given for light polarised along c, where the crystal conducts best. That polarisation's ε₁ first rises through zero at 2.50 eV, but with an ε₂ of 5.3 that is too damped to count as a plasmon. The lowest zero that is sharp, or has little loss, is the plasmon at 10.84 eV.", "Up to 8 eV, the mean ε₂ of the transitions between bands has local peaks of 8.5 at 2.8 eV and 5.6 at 5.4 eV. For light polarised along c, the ε₂ of the transitions between bands is already over 1 at 0.3 eV, the lowest energy that is looked at, so no onset is given. A clear window, in which it stays under 1 just above the plasmon, is looked for only where the plasmon lies under 5 eV.", "At 633 nm, depending on the polarisation, it reflects 63% across c and 72% along c, a contrast of 9 points.", "Between 0.5 and 5 eV, a small sphere of it in water absorbs with its most prominent peak at 4.33 eV, where its cross-section for each volume is 92 μm² per μm³ and ε is −1.5 + 3.9i for the polarisation that absorbs most. The sphere's plasmon needs ε₁ near −3.5 and a small ε₂.", "From 2.51 eV to 2.67 eV, ε₁ is negative for one polarisation and positive for another, and that is the widest of several such stretches. But to count as hyperbolic it has to be larger in size than ε₂ in both, and no such range is 0.05 eV wide. Within that stretch it comes nearest at 2.56 eV, where ε is −3.6 + 8.1i across c and 0.83 + 6.7i along c.", "The remaining notes are on the crystal's structure and ground state.", "Another structure of this formula, one from Alexandria in space group P2_1/m, lies 105 meV per atom below the crystal."]}, "run_times": {"this_property": ["r²SCAN single point with independent-particle optics (4 atoms, 432 k-points, 71 bands, k·p interpolation between the k-points): 1.8 min on 4 vCPUs (Intel Xeon)."]}}